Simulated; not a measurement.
{"formula": "CaAc2NpO6", "space_group": "P2_1/c", "property": "orbital make-up of the electronic states", "method": {"name": "r²SCAN+U (U = 1 eV on Np), with Löwdin's projections of the states", "program": "dft", "known_error": "We haven't tested it with a U on an f shell, and without a U another choice of orbitals often changes a share by 10 to 60% of itself, and typically moves a centre by 0.1 eV, or by 0.3 for an early metal's d and 0.7 for a metal's p."}, "notes": ["The DFT code projects the states on free atoms' orbitals, made orthogonal by Löwdin's method, and our own script averages over energy, so counts and shares are approximate.", "A shell's centre is the mean energy of the middle 80% of its filled states, over all its element's atoms, and its marks are the means around their 10% and 90% points. Its count includes its share of the bonds, so a formally empty shell has one too.", "What a shell has below the lowest energy that is counted, as in the 2s bands of N, O and F, is left out, so its count can be short.", "Energies are from the valence-band top, and states are counted down to −12 eV. A shell may have gaps between its marks, so its centre is a mean and needn't be a level. Weight in a distant band can pull a mark far out, and the centre too.", "The U lowers the filled states of the shell that it acts on and raises the empty ones, so these figures depend on its size.", "In reality the 5f states of Np are much changed by spin–orbit coupling and by correlation, which are left out, so their figures are only a rough guide.", "The shares of the highest filled and the lowest empty state are means over any states that are degenerate with them. Those within 0.3 eV can differ, since a flatter band nearby can outweigh that state.", "The rest of the states lies in shells that aren't named, such as most elements' outer s, or in no orbital, as between the atoms. Most metals' empty p shells aren't projected on, so their neighbours' counts and shares take in part of that weight.", "The empty d shell of Ca is projected on for the shares, and not for the counts.", "The d shells of Ca, Ac and Np are wide enough to take in part of the neighbours' states, so their weight in the filled states can be too high.", "The f shell of Ac is empty in the free atom, so its count is mixed in from other states, and its weight in the filled states depends much on the projection.", "The remaining notes are on the crystal's structure and ground state.", "The ground state's moments on neptunium are the spins alone, without the orbital moments that spin–orbit coupling brings. The real moments on neptunium, and their order, may be quite different, or they may vanish.", "With spin–orbit coupling a gap in r²SCAN+U is usually too narrow, so it needn't be nearer the real one than the gap without.", "r²SCAN+U can choose the wrong magnetic order, or give one to a crystal that really has none."], "caution": "The crystal's structure or ground state is in some doubt; see the notes after the results.", "values": {"filled_shells": {"Ac 6d": {"electrons_per_atom": 1.1, "centre_eV": -3.45, "lower_mark_eV": -4.3, "upper_mark_eV": -2.4}, "Ac 5f": {"electrons_per_atom": 0.4, "centre_eV": -2.95, "lower_mark_eV": -4.1, "upper_mark_eV": -2.0}, "Np 6d": {"electrons_per_atom": 1.4, "centre_eV": -3.83, "lower_mark_eV": -4.4, "upper_mark_eV": -2.9}, "Np 5f": {"electrons_per_atom": 3.8, "centre_eV": -0.83, "lower_mark_eV": -3.1, "upper_mark_eV": 0.0}, "O 2p": {"electrons_per_atom": 4.8, "centre_eV": -3.02, "lower_mark_eV": -4.1, "upper_mark_eV": -2.0}}, "shares_within_0.3_eV_of_the_valence_band_top_percent": {"Np 5f": 83, "O 2p": 14, "Ac 6d": 1, "Ac 5f": 1, "the rest": 1}, "shares_within_0.3_eV_of_the_conduction_band_bottom_percent": {"Np 5f": 85, "O 2p": 6, "Ac 6d": 5, "Ac 5f": 2, "Ca 3d": 1, "the rest": 2}, "shares_of_the_highest_filled_state_percent": {"Np 5f": 78, "O 2p": 19, "Ac 6d": 1, "Ac 5f": 1, "the rest": 1}, "shares_of_the_lowest_empty_state_percent": {"Np 5f": 85, "Ac 6d": 9, "O 2p": 2, "Ac 5f": 2, "the rest": 2}, "other_spins_edge_below_the_valence_band_top_eV": 1.71, "other_spins_edge_above_the_conduction_band_bottom_eV": 0.21, "top_and_bottom_have_opposite_spins": false}, "structure": {"cell": {"a": 6.05, "b": 6.23, "c": 10.571, "beta": 124.45}, "sites": [["Ca", "2a", 0, 0, 0], ["Ac", "4e", 0.2319, 0.05, 0.7474], ["Np", "2d", 0.5, 0, 0.5], ["O", "4e", 0.1416, 0.191, 0.4398], ["O", "4e", 0.237, 0.7064, 0.4296], ["O", "4e", 0.3786, 0.0543, 0.2567]], "relaxed_in": "r²SCAN+U (U = 1 eV on Np)", "starting_structure": "a calculated one from the Alexandria database"}, "ground_state": {"method": "r²SCAN+U", "program": "dft", "energy_above_hull_meV_per_atom": 31, "magnetic_order": "ferromagnetic", "kind_of_order_is_decided_in_this_method": false}, "notes_on_the_results": {"notes": ["The remaining notes are on the crystal's structure and ground state.", "The magnetic order is undecided, since the lowest states are too close to rank with confidence.", "The gap depends on the order: in r²SCAN+U and on the same k-points, another state, with opposed spins and no net moment, has a gap that is 0.10 eV wider.", "The electrons with a U may settle in several states, and this is the lowest that a search found in this cell."]}, "run_times": {"this_property": ["r²SCAN+U single point with density of states, 2 runs (20 atoms, 48 k-points, 567-point k-mesh for the density of states, spin-polarised): 3.3 to 3.4 min each on 16 vCPUs (Intel Xeon).", "Of these, the runs added for the analysis of the shells (methods run: r²SCAN+U) used 53 vCPU-minutes.", "Of these, the runs added for the analysis of the band edges (methods run: r²SCAN+U) used 55 vCPU-minutes.", "A calculation may also rest on runs that weren't added for it."]}}